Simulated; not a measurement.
{"formula": "Sr3CoIrO6", "space_group": "C2/c", "property": "electronic permittivity and Born charges", "method": {"name": "HSE06 perturbation theory, with the ions held, on the structure from r²SCAN+U (U = 2.3 eV on Co), in its magnetic order", "program": "dft", "known_error": "In our tests of HSE06 on 15 magnetic insulators, beside four in which it gave no value or didn't finish, the electronic permittivity was typically 6% from the measured one, and no crystal's mean error was much over 10%, except in two compounds of Eu, whose values were 20 and 51% too high, but no tested crystal had a moment on a 4d or 5d metal."}, "notes": ["The indices and the reflectance, at normal incidence, hold well below the gap and above the vibrations, and the polarisability is by Clausius and Mossotti's relation. A single permittivity is a mean over directions, and the single index and the reflectance follow from the mean electronic permittivity. The principal indices are listed lowest first, and the birefringence is their spread.", "Tensors have x along a and y in the plane of a and b, and a Born tensor is that of the atom at its site's listed position, with a row for each direction of the field. An element's sites are numbered in the structure's order.", "The structure's stability wasn't tested in HSE06.", "The values leave out spin–orbit coupling.", "The remaining notes are on the crystal's structure and ground state.", "The magnetic orders were compared without spin–orbit coupling, which is strong on Ir, and can change which is lowest.", "r²SCAN+U can choose the wrong magnetic order, or give one to a crystal that really has none.", "With a U, an order of the d orbitals can distort a crystal far more than it really does."], "caution": "Some of these results are doubtful; see the notes after them.", "values": {"electronic_permittivity": 4.4, "refractive_index": 2.1, "principal_refractive_indices": [2.01, 2.017, 2.258], "birefringence": 0.248, "reflectance_below_the_gap": 0.126, "electronic_polarisability_Å3_per_formula_unit": 18.9, "electronic_permittivity_tensor": [[4.65, 0, 0.51], [0, 4.04, 0], [0.51, 0, 4.52]], "born_charges_e": [{"site": "Sr1", "mean": 2.68, "tensor": [[2.87, 0, -0.36], [0, 2.72, 0], [-0.47, 0, 2.44]]}, {"site": "Sr2", "mean": 2.68, "tensor": [[2.33, 0.09, -0.22], [0.15, 2.9, 0.22], [-0.18, 0.25, 2.82]]}, {"site": "Co", "mean": 1.57, "tensor": [[1.76, 0, 0.46], [0, 1.1, 0], [0.49, 0, 1.84]]}, {"site": "Ir", "mean": 3.29, "tensor": [[3.69, 0.51, 1.52], [0.5, 2.52, -0.39], [1.44, -0.17, 3.67]]}, {"site": "O1", "mean": -2.04, "tensor": [[-2.5, 0.45, 0], [0.46, -1.69, -0.21], [0.06, -0.32, -1.94]]}, {"site": "O2", "mean": -2.2, "tensor": [[-2.02, -0.47, -0.49], [-0.58, -2.66, -0.22], [-0.41, -0.23, -1.93]]}, {"site": "O3", "mean": -2.2, "tensor": [[-1.96, -0.17, -0.1], [-0.18, -1.73, 0.62], [-0.2, 0.46, -2.93]]}]}, "structure": {"cell": {"a": 9.39, "b": 9.62, "c": 6.605, "beta": 93.19}, "sites": [["Sr", "4e", 0, 0.113, 0.25], ["Sr", "8f", 0.1822, 0.4308, 0.3826], ["Co", "4e", 0, 0.7436, 0.25], ["Ir", "4c", 0.25, 0.25, 0], ["O", "8f", 0.0564, 0.3453, 0.0289], ["O", "8f", 0.1267, 0.0889, 0.9073], ["O", "8f", 0.2289, 0.3189, 0.7141]], "relaxed_in": "r²SCAN+U (U = 2.3 eV on Co)", "starting_structure": "a calculated one from the Materials Cloud three-dimensional crystals database, as copied in the data set Massive Atomic Diversity"}, "ground_state": {"method": "r²SCAN+U", "program": "dft", "energy_above_hull_meV_per_atom": 0, "magnetic_order": "ferromagnetic", "kind_of_order_is_decided_in_this_method": false}, "notes_on_the_results": {"notes": ["Where the gap without exact exchange is narrow or closed, as it is here, HSE06's electronic permittivity can be far off.", "The remaining notes are on the crystal's structure and ground state.", "The crystal's relaxation began in space group R-3c with 22 atoms in the primitive cell, and didn't keep that symmetry.", "The magnetic order is undecided, since the lowest states are too close to rank with confidence.", "The crystal has moments on Ir, which has no U, and in our tests on such compounds the gap in r²SCAN+U was typically a third of HSE06's."]}, "run_times": {"this_property": ["HSE06 single point (22 atoms, 30 k-points, spin-polarised): 9.0 min on 16 vCPUs (AMD EPYC).", "HSE06 DFPT permittivity and Born charges with their ground state (22 atoms, 30 k-points, spin-polarised): 62 min on 32 vCPUs (AMD EPYC).", "Together these used 35 vCPU-hours."]}}